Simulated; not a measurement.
{"formula": "Zn2SnO4", "space_group": "P4_122", "property": "barrier to an ion's migration", "of": {"ion": "Zn", "charge": 2, "mechanism": "vacancy", "path": "the easiest"}, "method": {"name": "r²SCAN in a supercell, on paths from nudged elastic bands in the learned potential PET-MAD", "program": "The DFT code, with UPET 0.3.1 and ASE 3.30 for the paths", "known_error": "For doubly charged ions in crystals without moments we have compared only four barriers with measurements, which plain r²SCAN missed by 0.1 to 0.3 eV, three of them too low."}, "notes": ["The barrier is the least energy, above the lowest form of one isolated vacancy, at which the hops that were found join into an endless path. The energy to make the vacancy, its binding to other defects, and zero-point motion are left out.", "The supercell has 56 atoms and repeats every 8.7 Å, with the crystal's lattice held. The vacancy is made by removing Zn²⁺, against a uniform background charge, so no polaron goes with it.", "The potential's own values, the hops' lengths and the size corrections come from structures that the learned potential PET-MAD relaxed and DFT didn't. The potential was trained on r²SCAN, and has no notion of charge.", "Each energy has its own size correction, for the strain between the defect and its periodic copies, which the potential finds in a cell of 280 atoms. By a sum over point charges, the charge's interaction with its copies makes the barrier too low by about 0.5 eV divided by the static permittivity, which wasn't calculated.", "An element's sites are numbered in the order in which the structure lists them.", "Fixed settings of the search for hops, unless a run says otherwise: BFGS relaxes the defect's forms to 0.015 eV/Å or for 150 steps, whichever comes first. A band starts with 5 to 9 images between its ends, and has springs of 1 eV/Å² and the improved tangent. FIRE moves it to 0.3 eV/Å or for 25 steps, and then, with its top image climbing and looser limits for the others, to 0.04 eV/Å or for 80 steps. A band that passes a resting place is split there. A top image that hasn't settled is then moved on its own, by BFGS. A hop is given up if its ends relax to other places, if over 0.12 eV/Å is left on its top image, or if an atom jumps over 2.2 Å between images. In a larger cell BFGS relaxes each form and saddle to 0.01 eV/Å or for 110 steps, with a saddle kept from moving along its band. Any band still running 120 minutes into the search is stopped, and so is any relaxation at 180 minutes.", "Fixed settings of DFT's correction of a hop: it takes up to 10 quasi-Newton steps, which start from the potential's force constants and move no atom over 0.2 Å. They end once the next is predicted to change the energy by under 0.02 eV, or 0.06 after the last that is allowed, and that change is added. A saddle whose first forces reach 0.15 eV/Å (rms) is also tested by a step off it, if any step is left.", "The values leave out spin–orbit coupling.", "The remaining notes are on the crystal's structure and ground state.", "The gap of an oxide of Zn, Cd, In or tetravalent Sn in r²SCAN is often half the real one."], "caution": "Some of these results are doubtful; see the notes after them.", "values": {"barrier_eV": 0.27, "path_crosses_the_crystal": "along c", "hops_calculated_in_DFT": [{"between": "the split form on Zn1/Zn1 and Zn1", "length_Å": 1.62, "saddle_above_the_lowest_form_eV": 0.27}], "energy_above_the_lowest_form_eV": {"the split form on Zn1/Zn1": 0.0, "Zn1": 0.26}, "neighbours_of_the_moving_ion": {"at_the_limiting_saddle": "3 O at 1.88 to 1.93 Å", "nearest_other_atom_there": "O at 2.65 Å", "nearest_O_there_had_they_not_moved": "1.77 to 1.85 Å", "nearest_O_when_it_is_on_its_lattice_site": "6 at 2.05 to 2.21 Å"}, "size_correction_in_the_barrier_eV": -0.04, "by_the_learned_potential_alone": {"barrier_eV": 0.24, "energies_along_the_limiting_hop_without_size_correction_eV": [0.0, 0.09, 0.21, 0.28, 0.27, 0.24, 0.22], "limiting_hop_bows_by_Å": 0.0}}, "structure": {"cell": {"a": 6.133, "c": 8.616}, "sites": [["Zn", "4a", 0, 0.2248, 0], ["Zn", "4c", 0.2539, 0.2539, 0.375], ["Sn", "4b", 0.5, 0.2339, 0], ["O", "8d", 0.0103, 0.2553, 0.756], ["O", "8d", 0.2574, 0.4775, 0.9901]], "relaxed_in": "r²SCAN", "starting_structure": "a calculated one from the Alexandria database"}, "ground_state": {"method": "r²SCAN", "program": "dft", "energy_above_hull_meV_per_atom": 8, "magnetic_order": "none"}, "notes_on_the_results": {"notes": ["As the potential relaxes it, without DFT, the vacancy is split, with one Zn between two empty sites, Zn1 and Zn1, that lie 2.91 Å apart (that Zn has 4 O at 1.88 to 2.04 Å and 1 Zn at 2.76 Å). It is 0.22 eV higher at Zn1 and 0.95 eV higher at Zn2.", "On the potential's vacancy and saddle, r²SCAN found forces of 0.11 eV/Å (rms). Relaxing them in r²SCAN moved atoms by up to 0.03 Å. That took 1 step for the vacancy and 1 step for the saddle.", "Joining hops into one network in all three directions takes 1.79 eV, by a calculation that rests partly on structures which only the potential relaxed.", "In the supercell the potential has 0.28 eV for the saddle that limits its own easiest path, and on the same structures, with no atom moved, a second potential, PET-OMat, has 0.29 eV.", "The search follows a limited number of forms and hops, and can miss a lower path. Of 14 candidate hops, 8 were followed to a saddle."]}, "run_times": {"this_property": ["The learned potential PET-MAD, relaxations and nudged elastic bands for a vacancy's hops (55 atoms, at least 8 paths, minima and saddles relaxed again with 279 atoms): 3.5 min on 16 vCPUs (AMD EPYC).", "The learned potential PET-MAD, finite-difference Hessian to precondition DFT's steps, 3 runs (55 atoms): 55 to 57 s each on 4 vCPUs (AMD EPYC), summing to 2.8 min.", "r²SCAN single point, 6 runs (55 atoms, 1 k-point, charged cell): 16 to 26 s each on 4 vCPUs (AMD EPYC), summing to 2.1 min.", "Together these used 75 vCPU-minutes."]}}